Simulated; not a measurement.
{"formula": "Sr3Au4", "space_group": "Immm", "property": "electric field gradients and quadrupole couplings", "method": {"name": "r²SCAN", "program": "dft", "known_error": "These runs use's own PAW data, which differ from the ground state's."}, "notes": ["The gradients are for atoms at rest. Vzz is the tensor's principal value of largest size. A coupling is the size of eQVzz/h, for the isotope's tabulated quadrupole moment Q (Stone, IAEA, INDC(NDS)-0833, 2021). A site's number counts its element's sites in the structure's order.", "Spin–orbit coupling is left out, which can move the gradients at and beside Au. In our tests it moved some heavy elements' by next to nothing, and Bi's in Bi₂Se₃ by over half."], "caution": "Some of these results are doubtful; see the notes after them.", "structure": {"cell": {"a": 4.189, "b": 4.578, "c": 20.483}, "sites": [["Sr", "2a", 0, 0, 0], ["Sr", "4j", 0.5, 0, 0.3153], ["Au", "4i", 0, 0, 0.4331], ["Au", "4j", 0.5, 0, 0.1515]], "relaxed_in": "r²SCAN", "starting_structure": "a guess, made by putting other elements into another crystal's structure, and relaxing or resizing it with learned potentials"}, "values": {"sites": {"Sr1": {"Vzz_1e21_V_per_m2": 2.71, "asymmetry": 0.15, "isotope": "87Sr", "quadrupole_coupling_size_MHz": 20.0, "highest_NQR_line_MHz": 3.32}, "Sr2": {"Vzz_1e21_V_per_m2": -0.93, "asymmetry": 0.99, "isotope": "87Sr", "quadrupole_coupling_size_MHz": 6.88, "highest_NQR_line_MHz": 1.05}, "Au1": {"Vzz_1e21_V_per_m2": 21.1, "asymmetry": 0.56, "Vzz_axis": "along a", "isotope": "197Au", "quadrupole_coupling_size_MHz": 279, "highest_NQR_line_MHz": 147}, "Au2": {"Vzz_1e21_V_per_m2": 19.9, "asymmetry": 0.27, "Vzz_axis": "along a", "isotope": "197Au", "quadrupole_coupling_size_MHz": 264, "highest_NQR_line_MHz": 133}}}, "ground_state": {"method": "r²SCAN", "program": "dft", "energy_above_hull_meV_per_atom": 0, "magnetic_order": "none"}, "notes_on_the_results": {"notes": ["By Löwdin's projections in the DFT code, Au1's d orbitals hold 9.73 electrons, and dxy + dx²−y² − (dxz + dyz)/2 − dz² is −0.01, with z along the axis of Vzz; Au2's d orbitals hold 9.72 electrons, and dxy + dx²−y² − (dxz + dyz)/2 − dz² is −0.01, with z along the axis of Vzz. These counts move charge from anions to cations, so they compare only between sites with like neighbours, and to about 0.03 electron. A positive imbalance makes Vzz more positive, but uneven p orbitals, which aren't counted, often outweigh it.", "The gradient at Au1 and Au2 is less sure than the known error says. Those of linear gold(I) were 11 to 38% too small, and those of square-planar gold(III) up to 1.9 mm/s off, most of all where the measured one is near zero.", "At Sr1 and Sr2, a coarser mesh of k-points may change the gradient by up to a quarter, or by 0.04 × 10²¹ V/m² where it is small.", "Where the asymmetry is near 1, Vzz's sign and axis say little."]}, "run_times": {"this_property": ["r²SCAN single point with electric field gradients (7 atoms, 1,920 k-points): 59 s on 4 vCPUs (Intel Xeon).", "r²SCAN single point with electric field gradients on a coarser k-mesh as a check (7 atoms, 1,125 k-points): 1.9 min on 4 vCPUs (Intel Xeon).", "r²SCAN single point (7 atoms, 432 k-points): 26 s on 4 vCPUs (AMD EPYC).", "Together these used 13 vCPU-minutes."]}}